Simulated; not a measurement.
{"formula": "Ba2InSbSe5", "space_group": "Cmc2_1", "property": "second-order optical susceptibility", "method": {"name": "r²SCAN perturbation theory to third order, for the electrons at low frequency with the ions held, on the structure from r²SCAN+rVV10", "program": "The DFT code, with our own scripts for the figures over directions", "known_error": "In our tests on CdTe, ZnGeP₂, GaAs and ZnO, whose gaps in r²SCAN are under 1.5 eV, the largest entries were 1.2, 1.2, 1.35 and 3.2 times those measured with infrared light (ZnO's by Zu et al., arXiv:2304.14532), and a smaller entry was far rougher."}, "notes": ["The response has local fields but no excitons, and keeps r²SCAN's own gap, which is about 1.2 eV on its k-mesh, though a mesh can miss the band edges.", "d is half of χ⁽²⁾, in Voigt's notation with x, y and z along a, b and c. Symmetry, and Kleinman's at low frequency, gives the entries that aren't listed, and all change sign in the inverted crystal.", "A powder's d is Kurtz and Perry's root mean square over orientations, which ignores phase matching. The largest d is a size, without its sign.", "The values leave out spin–orbit coupling.", "The remaining notes are on the crystal's structure and ground state.", "Without spin–orbit coupling, a narrow gap in r²SCAN+rVV10 of a compound of Sb, Te, Hg or Tl can be too wide as well as too narrow."], "caution": "Some of these results are doubtful; see the notes after them.", "structure": {"cell": {"a": 4.304, "b": 19.022, "c": 13.157}, "sites": [["Ba", "4a", 0, 0.1134, 0], ["Ba", "4a", 0, 0.1297, 0.3788], ["In", "4a", 0, 0.4393, 0.2418], ["Sb", "4a", 0, 0.218, 0.6658], ["Se", "4a", 0, 0.0439, 0.6306], ["Se", "4a", 0, 0.2836, 0.0252], ["Se", "4a", 0, 0.3104, 0.3213], ["Se", "4a", 0, 0.3545, 0.687], ["Se", "4a", 0, 0.4963, 0.9121]], "relaxed_in": "r²SCAN+rVV10", "starting_structure": "a measured one from the Crystallography Open Database"}, "values": {"powder_d_pm_per_V": 6.08, "largest_d_with_pump_and_harmonic_polarised_alike_pm_per_V": 10.9, "light_polarised_for_that_d": "at θ = 53° from z and φ = 90° from x", "d_pm_per_V": {"d32": 9.0, "d31": -2.61, "d33": 2.49}, "refractive_indices_for_light_polarised": {"along a": 2.987, "along b": 2.623, "along c": 2.669}, "miller_ratio_pm_per_V": 0.021}, "ground_state": {"method": "r²SCAN+rVV10", "program": "dft", "energy_above_hull_meV_per_atom": 0, "magnetic_order": "none"}, "notes_on_the_results": {"notes": ["Miller's ratio is the powder's d over the cube of the mean linear susceptibility. The run bounds its own numerical error at 0.06 pm/V in an entry of d.", "A vibration at Γ is imaginary, at 34i cm⁻¹, so in r²SCAN+rVV10 the crystal would distort, unless zero-point motion or heat holds it. The values are for the structure as it stands."]}, "run_times": {"this_property": ["r²SCAN DFPT Raman tensors and χ⁽²⁾ with their ground state (18 atoms, 20 k-points, 160-point k-mesh for the density and further k-points of its own for the field's response): 13 min on 16 vCPUs (AMD EPYC)."]}}